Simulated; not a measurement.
{"formula": "CoTiF6", "space_group": "R-3", "property": "dielectric response", "method": {"name": "r²SCAN+U (U = 2.3 eV on Co and 1.4 eV on Ti) finite displacements for the vibrations and the Born charges, by forces and Berry phases, and HSE06 perturbation theory for the electronic permittivity, at 0 K, in its magnetic order and averaged over that order's domains", "program": "dft", "known_error": "In our tests of this method on magnetic insulators in which HSE06 gave a value, most of them with a U, the electronic permittivity was typically 5% from the measured one (12 crystals, whose mean errors reached 10%), and the static one typically 7% (15, many measured at room temperature, whose mean errors reached 21%)."}, "notes": ["Perturbation theory here doesn't take r²SCAN with spin, so the electronic permittivity is HSE06's, on the same structure.", "The indices and the reflectance, at normal incidence, hold well below the gap and above the vibrations, and the polarisability is by Clausius and Mossotti's relation. A single permittivity is a mean over directions, and the single index and the reflectance follow from the mean electronic permittivity. The principal indices are listed lowest first, and the birefringence is their spread.", "Tensors have x along a and y in the plane of a and b, and a Born tensor is that of the atom at its site's listed position, with a row for each direction of the field.", "The listed frequencies are harmonic, at Γ and transverse, with each degenerate set given once. Stability away from Γ wasn't calculated.", "The remaining notes are on the crystal's structure and ground state.", "In our tests on five chlorides and bromides, the gap in r²SCAN with a U was up to 1.5 eV too narrow. We have tested no fluoride, whose gap may be several eV too narrow.", "r²SCAN+U can choose the wrong magnetic order, or give one to a crystal that really has none."], "values": {"static_permittivity": 7.1, "electronic_permittivity": 2.47, "ionic_permittivity": 4.63, "refractive_index": 1.57, "principal_refractive_indices": [1.567, 1.567, 1.579], "birefringence": 0.013, "reflectance_below_the_gap": 0.049, "electronic_polarisability_Å3_per_formula_unit": 8.21, "static_permittivity_tensor": [[6.57, 0, 0], [0, 6.57, 0], [0, 0, 8.15]], "electronic_permittivity_tensor": [[2.45, 0, 0], [0, 2.45, 0], [0, 0, 2.49]], "born_charges_e": [{"site": "Co", "mean": 2.53, "tensor": [[2.47, -0.3, 0], [0.3, 2.47, 0], [0, 0, 2.66]]}, {"site": "Ti", "mean": 4.83, "tensor": [[4.8, 0.42, 0], [-0.42, 4.8, 0], [0, 0, 4.87]]}, {"site": "F", "mean": -1.23, "tensor": [[-1.32, -0.58, 0.67], [-0.54, -1.1, 0.54], [0.68, 0.57, -1.26]]}], "infrared_active_frequencies_cm-1": [157, 164, 218, 225, 340, 352, 541, 541], "permittivity_that_each_adds": [0.26, 0.82, 1.21, 0.49, 0.01, 0.22, 0.57, 1.05], "other_optical_frequencies_cm-1": [105, 182, 281, 297, 465, 646], "highest_polar_longitudinal_frequency_cm-1": 720}, "structure": {"cell": {"a": 5.193, "c": 13.442}, "sites": [["Co", "3a", 0, 0, 0], ["Ti", "3b", 0, 0, 0.5], ["F", "18f", 0.0161, 0.4011, 0.2472]], "relaxed_in": "r²SCAN+U (U = 2.3 eV on Co and 1.4 eV on Ti)", "starting_structure": "a calculated one, made by putting other elements into a structure from the Materials Project or the Crystallography Open Database and relaxing it with the learned potential PET-OMat"}, "ground_state": {"method": "r²SCAN+U", "program": "dft", "energy_above_hull_meV_per_atom": 0, "magnetic_order": "antiferromagnetic"}, "notes_on_the_results": {"notes": ["Of the 4.63 that the ions add to the mean permittivity, 1.21 comes from the vibration at 218 cm⁻¹ (kinetic energy 46% F, 40% Co and 14% Ti), 1.05 from that at 541 cm⁻¹ (65% F and 35% Ti) and 0.82 from that at 164 cm⁻¹ (61% F and 39% Co). The lowest vibration that adds 0.1 or more is at 157 cm⁻¹ (95% F), and adds 0.26. The polar vibrations' mean frequency, weighted by what each adds and taken over inverse squares, is 235 cm⁻¹.", "The lowest optical vibration's kinetic energy is 100% F, and the highest one's 100% F.", "The structure's symmetry forbids piezoelectricity.", "A comparison in PBEsol, with a U of 3.32 eV on Co, on the crystal relaxed again, gave no result. The electrons, or their response, did not reach self-consistency. That relaxation, and any run in PBEsol with phonons or Berry phases, count in this record's times, but not in its values."]}, "run_times": {"this_property": ["r²SCAN+U finite-difference Γ-point phonons with their ground state (16 atoms, 60 k-points, spin-polarised): 13 min on 16 vCPUs (Intel Xeon).", "r²SCAN+U single point with Berry-phase polarisation, 25 runs (16 atoms, 75 k-points, spin-polarised): 18 to 40 s each on 16 vCPUs (Intel Xeon), summing to 11 min.", "HSE06 single point (16 atoms, 18 k-points, spin-polarised): 2.4 min on 16 vCPUs (Intel Xeon).", "HSE06 DFPT permittivity and Born charges with their ground state (16 atoms, 18 k-points, further k-points of its own for the field's response, spin-polarised): 8.8 min on 16 vCPUs (Intel Xeon).", "PBEsol+U single point, 4 runs (16 atoms, spin-polarised): from 9 s (24 k-points, light settings) to 25 s (60 k-points) on 4 vCPUs (AMD EPYC), summing to 66 s.", "PBEsol+U single point (16 atoms, 196 k-points, spin-polarised): 18 s on 16 vCPUs (AMD EPYC).", "PBEsol+U search for the lowest filling of the orbitals, 2 runs (16 atoms, spin-polarised, light settings): 6 s (12 k-points) and 59 s (18 k-points) on 4 vCPUs (AMD EPYC).", "PBEsol+U relaxation (16 atoms, 60 k-points, spin-polarised, 7 steps): 17 s on 16 vCPUs (AMD EPYC).", "PBEsol+U single point with band energies, 2 runs (16 atoms, 196 k-points, spin-polarised): 18 s (bands at 51 k-points) and 24 s (bands at 133 k-points) on 16 vCPUs (AMD EPYC).", "PBEsol+U DFPT Γ-point phonons, permittivity and Born charges with their ground state, with its SCF unconverged, 2 runs (16 atoms, 75 k-points, spin-polarised): 39 to 53 min each on 16 vCPUs (Intel Xeon).", "Together these used 34 vCPU-hours."]}}